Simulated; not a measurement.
{"formula": "RuO2", "space_group": "P4_2/mnm", "property": "relaxed structure and ground state", "method": {"name": "PBEsol", "program": "VASP 6.6.1", "in_general": "The crystal is relaxed with density functional theory in VASP, a plane-wave PAW code, using PBEsol, a GGA functional, with spin. DFT starts from a learned potential's guess (PET-MAD or PET-OMat) where that lies near the starting structure, and from the starting structure too where the guess goes far. A few collinear magnetic orders are tried wherever a moment survives, and the relaxation keeps the starting symmetry unless such an order lowers it. All this is at 0 K, for perfectly ordered crystals, without zero-point energy, spin–orbit coupling, a Hubbard U or long-range dispersion forces. VASP gives the energies, forces and stresses, and our own optimiser moves the atoms and the cell, with the stress corrected for the finite cutoff."}, "values": {"volume_Å3_per_atom": 10.29, "density_g_per_cm3": 7.16, "formation_energy_eV_per_atom": -1.117, "band_gap_eV": 0.0, "magnetic_order": "none"}, "structure": {"cell": {"a": 4.468, "c": 3.093}, "sites": [["Ru", "2a", 0, 0, 0], ["O", "4f", 0.3063, 0.3063, 0]], "relaxed_in": "PBEsol", "starting_structure": "a measured one from the Crystallography Open Database", "before_relaxation": {"space_group": "P4_2/mnm", "cell": {"a": 4.492, "c": 3.107}, "sites": [["Ru", "2a", 0, 0, 0], ["O", "4f", 0.3058, 0.3058, 0]]}}, "measured": ["Measured at an unlisted temperature: a = 4.492 Å and c = 3.107 Å (Baur and Khan, Acta Crystallographica B, 1971; COD 9007541). The relaxed volume is 1.5% smaller. In the measured cell, the relaxed fractional coordinates put every atom within 0.01 Å of its measured place."], "notes_on_the_results": {"notes": ["Relaxed RuO₂: space group P4_2/mnm, 6 atoms in the primitive cell, 10.29 Å³ per atom, 7.16 g/cm³", "Neighbours: Ru has 6 O (2 at 1.94 and 4 at 1.97 Å) [RuO₆ octahedron, angles 77 to 103°]. O has 3 Ru (1 at 1.94 and 2 at 1.97 Å). The shortest Ru–Ru distance is 3.09 Å.", "Formation energy: −1.117 eV per atom, from hcp Ru (space group P6_3/mmc) and O₂ molecules.", "Magnetism: no moments. No lower state came from starting with parallel or opposed spins.", "Band gap (PBEsol): none, so it is a metal. The density of states at the Fermi level, averaged over about 0.1 eV, is 0.57 per eV per atom."]}, "run_times": {"this_calculation": ["VASP, PBEsol single point, 9 runs: from 12 s (6 atoms, 72 k-points, spin-polarised, light settings) to 86 s (12 atoms, 96 k-points, spin-polarised, light settings) on 16 vCPUs, summing to 6.5 min.", "The learned potential PET-OMat, finite-difference Hessian to precondition DFT's relaxation (6 atoms): 12 s on 4 vCPUs (AMD EPYC).", "VASP, PBEsol relaxation (6 atoms, 300 k-points, 3 steps): 32 s on 16 vCPUs (AMD EPYC).", "VASP, PBEsol single point with band energies (6 atoms, 686 k-points, bands at 194 k-points): 42 s on 16 vCPUs (AMD EPYC).", "Together these used 2.1 vCPU-hours."]}}